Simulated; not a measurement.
{"material": "monolayer PdS₂ on Ti(10-11)", "family": "contacts to monolayer semiconductors", "design": {"channel": "PdS2", "contact": "Ti", "face": "(10-11)"}, "method": "r²SCAN+rVV10 with PAW at 420 eV and 0.1 eV of Gaussian smearing relaxes one sheet on a slab at least 6.5 Å thick, from a structure that the learned potential PET-MAD has chosen and relaxed. A metal's values are the mean of two thicknesses. The free sheet's band edges are HSE06's, with spin–orbit shifts from r²SCAN in VASP.", "check_against_measurements": {"summary": "Against published spectra of 18 monolayers on clean conductors (such as those of Bruix et al.), hole barriers were 0.20 eV off (root mean square, and 0.64 at worst), and the change from one channel to another 0.13 eV off, while three monolayer transistors' electron barriers (Xing et al. and Liu et al.) were 0.16 to 0.63 eV under the calculated ones. The change from one contact to another is much less sure: in those spectra it was 0.23 eV off, no better than predicting no change (0.20), and in devices, mostly of thicker flakes that were calculated as one sheet, it was 0.34 eV off against 0.42, a gain that rests on one laboratory's series, with only 5 of 14 large calculated changes measured at half their size or more. One more measured contact gave no result, as its relaxation didn't settle. A later comparison, with one spectrum each of MoSSe, WSSe, PtTe₂, phosphorene, arsenene and PbI₂ (such as that of Sakano et al.), was worse: their hole barriers were 0.38 eV off (0.73 for phosphorene), and a change of channel 0.41 eV, against 0.73 for predicting none. Beyond those, only the dichalcogenides of Mo and W, PtSe₂, InSe and GaSe were compared. The other properties, the metallic compounds and most of the other contacts weren't.", "properties": {"electron barrier": {"bar": "missed, with an error of 0.23 eV in a change of contact in spectra, against 0.20 for predicting no change, though it met the bar in devices and, over all the spectra, for a change of channel", "least_change_taken_as_resolved": "0.45 eV"}, "hole barrier": {"bar": "missed, with an error of 0.23 eV in a change of contact in spectra, against 0.20 for predicting no change, though it met the bar in devices and, over all the spectra, for a change of channel", "least_change_taken_as_resolved": "0.45 eV"}}, "failed": {"a barrier's change between two contacts, against spectra": "an error in a change of 0.23 eV, against a bar of 0.40 and 0.20 for predicting no change, though it beat that against devices"}}, "no_result": "The atoms were still rearranging after 58 steps of relaxation.", "run_times": ["starting structure from the learned potential PET-MAD, 2 runs (66 to 78 atoms): 92 to 110 s each on 16 vCPUs (Intel Xeon).", "r²SCAN+rVV10 relaxation in our DFT code, 5 runs (66 to 78 atoms): 2,600 to 5,406 s each on 16 vCPUs (AMD EPYC, Intel Xeon)."]}